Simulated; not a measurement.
{"formula": "BiCrO3", "space_group": "C2/c", "property": "Bader charges", "method": {"name": "r²SCAN+U (U = 1 eV on Cr), with Bader's analysis of the density", "program": "our DFT code", "known_error": "In our tests on over 100 crystals, our DFT code's and VASP's mean charges of an element differed by 0.01 e in the median, and by about 0.3 e at most, in perchlorates, where our DFT code's match a calculation with all the electrons."}, "notes": ["A Bader charge is not an oxidation state: in a salt it's usually smaller, and in an alloy it also counts how the atoms share the space.", "Our own script averages the atoms' charges, and gives any maximum of the density on a bond between two like atoms of a non-metal or metalloid to those atoms.", "The values leave out spin–orbit coupling.", "The remaining notes are on the crystal's structure and ground state.", "The measured crystal that matches it was made under high pressure, and may be only metastable at normal pressure.", "In our tests on oxides, the gap in r²SCAN with a U missed measured ones by 0.5 eV on average, and was about as often too wide as too narrow.", "With spin–orbit coupling a gap in r²SCAN+U is usually too narrow, so it needn't be nearer the real one than the gap without.", "r²SCAN+U can choose the wrong magnetic order, or give one to a crystal that really has none."], "caution": "The crystal's structure or ground state is in some doubt; see the notes after the results.", "structure": {"cell": {"a": 9.49, "b": 5.506, "c": 9.626, "beta": 108.71}, "sites": [["Bi", "8f", 0.1333, 0.2098, 0.6308], ["Cr", "4c", 0.25, 0.25, 0], ["Cr", "4e", 0, 0.2391, 0.25], ["O", "8f", 0.0861, 0.1968, 0.0863], ["O", "8f", 0.1449, 0.0238, 0.8419], ["O", "8f", 0.1543, 0.4718, 0.3668]], "relaxed_in": "r²SCAN+U (U = 1 eV on Cr)", "starting_structure": "a measured one from the Crystallography Open Database"}, "values": {"mean_charges_e": {"Bi": 1.94, "Cr": 1.88, "O": -1.27}, "mean_basin_volumes_Å3": {"Bi": 17.1, "Cr": 7.6, "O": 11.6}}, "ground_state": {"method": "r²SCAN+U", "program": "our DFT code", "energy_above_hull_meV_per_atom": 20, "magnetic_order": "antiferromagnetic"}, "notes_on_the_results": {"notes": ["The remaining notes are on the crystal's structure and ground state.", "The ground state's band edges weren't searched for again with spin–orbit coupling, so its gap with that may be too wide."]}, "run_times": {"this_property": ["Our DFT code, r²SCAN+U single point with Bader charges (40 atoms, 96 k-points, spin-polarised): 1.7 min on 16 vCPUs (AMD EPYC)."]}}